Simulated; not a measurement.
{"formula": "Hf2Rh3Ir3", "space_group": "Pmmm", "property": "plasma frequency and Fermi velocity", "method": {"name": "r²SCAN", "program": "The DFT code and BoltzTraP2 26.3.1", "known_error": "In our tests on 28 metals, its plasma frequencies missed the measured ones by 13% in the median and were mostly too high, most of all in the magnets Fe and FeSn, at 1.7 and 2.6 times the measured."}, "notes": ["BoltzTraP2 interpolated the bands from 5100 irreducible k-points. The sums over the Fermi surface are at 300 K, without spin–orbit coupling. The plasma frequency is Drude's, unscreened. All electrons are taken to have one mean free path λ, which isn't calculated. Correlations that make electrons heavier are left out."], "structure": {"cell": {"a": 3.923, "b": 3.941, "c": 7.847}, "sites": [["Hf", "2q", 0, 0, 0.2494], ["Rh", "1b", 0.5, 0, 0], ["Rh", "1d", 0.5, 0, 0.5], ["Rh", "1e", 0, 0.5, 0], ["Ir", "1g", 0, 0.5, 0.5], ["Ir", "2t", 0.5, 0.5, 0.2505]], "relaxed_in": "r²SCAN", "starting_structure": "a calculated one from the Alexandria database"}, "values": {"plasma_frequency_eV": 5.72, "rms_fermi_velocity_1e5_m_per_s": 5.27, "resistivity_times_mean_free_path_1e-16_ohm_m2": 8.68, "lowest_plasma_frequency_eV": 5.59, "highest_plasma_frequency_eV": 5.84, "resistivity_times_mean_free_path_along_best_axis_1e-16_ohm_m2": 8.44, "resistivity_times_mean_free_path_along_worst_axis_1e-16_ohm_m2": 8.97}, "ground_state": {"method": "r²SCAN", "program": "dft", "energy_above_hull_meV_per_atom": 1, "magnetic_order": "none"}, "notes_on_the_results": {"notes": ["The plasma frequency is 5.84 eV along a, 5.73 along c and 5.59 along b, with a root mean square of 5.72. On their own k-mesh, these sums have 0.68 states per eV and atom at the Fermi level.", "The resistivity times λ is 8.44 × 10⁻¹⁶ Ω m² along a, 8.66 along c and 8.97 along b, with a harmonic mean of 8.68."]}, "run_times": {"this_property": ["r²SCAN single point with band energies (8 atoms, 392 k-points, bands at 117 k-points): 20 s on 4 vCPUs (AMD EPYC).", "r²SCAN single point with band energies, 13 runs (8 atoms, 392 k-points): from 9 s (bands at 294 k-points) to 20 s (bands at 1,020 k-points) on 16 vCPUs (AMD EPYC), summing to 3.4 min.", "BoltzTraP2, band interpolation and Boltzmann transport, 4 runs (8 atoms): from 11 s (9 bands, 117 irreducible k-points) to 36 s (10 bands, 1,944 irreducible k-points) on 4 vCPUs (AMD EPYC), summing to 76 s.", "BoltzTraP2, band interpolation and Boltzmann transport (8 atoms, 10 bands, 5,100 irreducible k-points): 93 s on 32 vCPUs (AMD EPYC).", "Together these used 1.8 vCPU-hours."]}}